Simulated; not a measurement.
{"what": "The passage of one Mg atom through monolayer 1H-MoSe₂ with a vacancy of one Mo and three of its Se neighbours (cut from the upper face).", "series": ["Metals through monolayer 1H-MoSe₂ with a vacancy of one Mo and three of its Se neighbours (cut from the upper face) (the metal changes)", "Mg through openings in monolayer 1H-MoSe₂ (the opening changes)"], "method": "Plane-wave PAW DFT in our DFT code, with a smooth cutoff about 450 eV, Gaussian smearing of 0.01 eV, a dipole correction and a search for lower electronic states at each minimum and top. Structures, and every value that names no other method, are from r²SCAN+rVV10 on Γ alone, at its own lattice constant. The values of HSE06+rVV10, rev-vdW-DF2, RPBE are single points at those structures, and not their own minima or saddles. HSE06's rVV10 has our DFT code's own fitted damping. RPBE has no dispersion. Each value under energies includes the change that r²SCAN+rVV10 gave on a Γ-centred 3×3 k-mesh. The periodic cell is neutral, with one guest, and the sheet free-standing, with no substrate, metal film or field. Energies are static, with no zero-point or thermal terms, and with collinear spin and no spin–orbit coupling.", "search": "The learned potential PET-MAD-S 1.6 proposed the structures: it dropped the atom on up to ten spots of each face (or of one, where they're alike) and put it at 16 random places in the sheet, all within 2.5 Å of the defect's middle. The minima and tops given here were then relaxed in r²SCAN+rVV10, with every atom free and the cell fixed, the tops by a climbing elastic band. The atom was also dropped into the widest channel, and straight over the potential's best landing, in r²SCAN+rVV10 itself. The path is the lowest over all those hops, which may be joined through copies by symmetry. Hops that looked far lower than the highest weren't climbed. No path was tried on which the atom stays behind in place of one of the sheet's, so a lower route may exist.", "lab_check": "The barriers are unchecked, as we found no measured one for a metal's passage through a known opening. Against related measurements, mostly on supported sheets or bulk crystals, r²SCAN+rVV10 missed two of our marks. Taking a top under the free atom's energy plus 0.3 eV as passable, it gave 4 of 5 reported outcomes (3 of them inferred with DFT's help), but not the only one that was blocked, Au at bilayer silica. For K on graphene it gave a binding 46% (0.46 eV) stronger, and a height just over 7% lower, than those on graphite, against marks of 25% and 7%. It met our marks on 6 bond lengths in graphene's holes (1.2% off on average; 4 are EXAFS fits of N-doped carbon powders) and on adatoms' sites and magnetism (5 of 6 right, but not Co's site).", "known_errors": "The search can miss a lower path or minimum. A second one, with other random starts and twice the effort, moved 5 of 58 random cases' barriers by over 0.1 eV: one down by 0.4 eV (53%), and four up by 8 to 14%. Another learned potential led DFT to a barrier over 0.1 eV lower in 2 of 27 (by 4 to 5%), and to such a deeper minimum in 1 of 28 (by 7% of its binding). Cells about twice as large moved 10 barriers by 0.05 eV on average (1.5% of their mean, but 45% of the smallest), and their binding energies by up to 7%, though the cases that depend most on the k-mesh weren't among them. In 4 cases VASP, on the same structures, differed by up to 0.02 eV in the barrier (at most 8%) and up to 0.13 eV in the binding energy (29% of that one).", "definitions": "A minimum counts if the guest has pulled none of the sheet's atoms from its place and lies within 3.3 Å of the defect's axis, or else only where no other was found. A landing is the lowest such one that an atom dropped from that side relaxed into, which can lie within the sheet, or at which the proposed paths stopped at over 2.2 Å from the middle on that side, if the way from there has the same top. A barrier is the path's top over that landing, so it leaves out the energy to get away again afterwards. The binding energy is the free atom's and the empty sheet's, less that of the deepest minimum that counts, which needn't lie on the path. A height is over the sheet's middle plane, as that lies about the atom. The solid metal is hcp Mg.", "empty_sheet": {"cell": "Mo26Se51", "unstrained_lattice_constant_A": 3.304, "faces_are_alike": false, "widest_straight_channel_radius_to_the_nuclei_A": 1.8, "cell_moment_muB": {"r²SCAN+rVV10": 0.0, "HSE06+rVV10": 0.0, "rev-vdW-DF2": 0.0, "RPBE": 0.0}, "highest_filled_and_lowest_empty_level_from_the_upper_vacuum_eV": {"r²SCAN+rVV10": [-5.38, -4.5], "HSE06+rVV10": [-5.7, -4.41]}, "about": "This is the lowest form that was found from starts near the plain cut. One whose atoms have hopped to other sites could be lower.", "largest_move_as_the_opening_relaxed_A": 2.61, "rebuilt": "Its lowest form that was found, which is used here, has moved one Se from a height of -1.7 to 0.9 Å."}, "free_atom_moment_muB": {"r²SCAN+rVV10": 0.0, "HSE06+rVV10": 0.0, "rev-vdW-DF2": 0.0, "RPBE": 0.0}, "outcome": "In r²SCAN+rVV10 the opening holds the atom 2.3 eV more tightly than the perfect sheet does, so getting away costs more than passing.", "energies": {"barrier_from_above_eV": {"r²SCAN+rVV10": 0.31, "HSE06+rVV10": 0.29, "rev-vdW-DF2": 0.33, "RPBE": 0.31}, "barrier_from_below_eV": {"r²SCAN+rVV10": 0.08, "HSE06+rVV10": 0.1, "rev-vdW-DF2": 0.03, "RPBE": 0.02}, "binding_energy_eV": {"r²SCAN+rVV10": 2.77, "HSE06+rVV10": 2.82, "rev-vdW-DF2": 2.32, "RPBE": 2.08}, "top_over_the_free_atom_eV": {"r²SCAN+rVV10": -2.46, "HSE06+rVV10": -2.53, "rev-vdW-DF2": -1.99, "RPBE": -1.77}, "deepest_minimum_over_the_solid_metal_eV": {"r²SCAN+rVV10": -0.96}, "top_over_the_solid_metal_eV": {"r²SCAN+rVV10": -0.65}, "deepest_minimum_over_an_adatom_on_the_perfect_sheet_eV": {"r²SCAN+rVV10": -2.34, "HSE06+rVV10": -2.43, "rev-vdW-DF2": -1.98, "RPBE": -2.07}, "top_over_an_adatom_on_the_perfect_sheet_eV": {"r²SCAN+rVV10": -2.04, "HSE06+rVV10": -2.14, "rev-vdW-DF2": -1.65, "RPBE": -1.76}}, "agreement": {"barrier_from_above": "The 4 functionals span 0.04 eV (13% of r²SCAN+rVV10's value), and agree on the sign.", "binding_energy": "The 4 functionals span 0.74 eV (27% of r²SCAN+rVV10's value), and agree on the sign.", "top_over_the_free_atom": "The 4 functionals span 0.76 eV (31% of r²SCAN+rVV10's value), and agree on the sign."}, "rates": {"about": "log₁₀ of the passages a second of an atom at the upper landing, by Arrhenius's law with an assumed, and not calculated, attempt frequency of 10¹³ per second. It leaves out getting away on the far side, and the atom's leaving by easier ways.", "at_100_C": {"r²SCAN+rVV10": 8.8, "HSE06+rVV10": 9.1, "rev-vdW-DF2": 8.5, "RPBE": 8.8, "spread_in_decades": 0.5}, "at_400_C": {"r²SCAN+rVV10": 10.7, "HSE06+rVV10": 10.8, "rev-vdW-DF2": 10.5, "RPBE": 10.7, "spread_in_decades": 0.3}}, "landing_from_above": {"height_A": 0.47, "nearest_neighbours_A": {"Se": [2.51, 2.65, 2.65], "Mo": [2.92, 2.92]}, "guest_hirshfeld_moment_muB": 0.0, "guest_bader_charge_e": 1.57, "largest_move_of_a_sheet_atom_A": 0.73, "cell_moment_muB": {"r²SCAN+rVV10": 0.0, "HSE06+rVV10": 0.0, "rev-vdW-DF2": 0.0, "RPBE": 0.0}, "highest_filled_and_lowest_empty_level_from_the_upper_vacuum_eV": {"r²SCAN+rVV10": [-5.38, -4.78], "HSE06+rVV10": [-5.63, -4.66]}}, "landing_from_below": {"height_A": -1.1, "nearest_neighbours_A": {"Se": [2.51, 2.51, 2.56], "Mo": [2.92, 2.92]}, "guest_hirshfeld_moment_muB": 0.0, "guest_bader_charge_e": 1.58, "largest_move_of_a_sheet_atom_A": 0.59, "cell_moment_muB": {"r²SCAN+rVV10": 0.0, "HSE06+rVV10": 0.0, "rev-vdW-DF2": 0.0, "RPBE": 0.0}, "highest_filled_and_lowest_empty_level_from_the_upper_vacuum_eV": {"r²SCAN+rVV10": [-5.37, -4.88], "HSE06+rVV10": [-5.64, -4.78]}}, "top_of_the_path": {"height_A": -0.34, "nearest_neighbours_A": {"Se": [2.45, 2.5, 2.5]}, "guest_hirshfeld_moment_muB": 0.0, "guest_bader_charge_e": 1.59, "largest_move_of_a_sheet_atom_A": 0.83, "cell_moment_muB": {"r²SCAN+rVV10": 0.0, "HSE06+rVV10": 0.0, "rev-vdW-DF2": 0.0, "RPBE": 0.0}, "highest_filled_and_lowest_empty_level_from_the_upper_vacuum_eV": {"r²SCAN+rVV10": [-5.4, -4.96], "HSE06+rVV10": [-5.63, -4.87]}, "energy_of_bending_the_sheet_alone_eV": 1.06}, "path": {"about": "From above to below, in r²SCAN+rVV10, without the finer mesh. Energies count from the landing from above, and the images' include the smearing's entropy.", "steps": [{"minimum_eV": 0.0, "height_A": 0.47, "nearest_neighbours_A": {"Se": [2.51, 2.65, 2.65], "Mo": [2.92, 2.92]}}, {"hop": "climbed", "top_eV": 0.31, "images_height_A": [0.47, 0.08, -0.34, -0.75, -1.1], "images_eV": [0.0, 0.12, 0.31, 0.27, 0.24], "images_cell_moment_muB": [0.0, 0.0, 0.0, 0.0, 0.0]}, {"minimum_eV": 0.24, "height_A": -1.1, "nearest_neighbours_A": {"Se": [2.51, 2.51, 2.56], "Mo": [2.92, 2.92]}}], "crosses_this_far_from_the_axis_A": 0.3}, "structures": {"about": "Cartesian positions in Å, from r²SCAN+rVV10, of the guest and of 24 of the sheet's atoms about its way.", "cell": [[14.866, 8.583, 0.0], [-14.866, 8.583, 0.0], [0.0, 0.0, 17.0]], "empty": ["Mo 3.38 0.04 -0.09", "Se 4.93 -0.96 1.61", "Se -3.30 1.85 1.64", "Se -3.29 1.95 -1.73", "Se 1.49 -0.78 -1.33", "Mo -1.69 2.83 -0.02", "Se 0.00 1.38 0.90", "Se -1.67 4.69 1.64", "Se -1.63 4.73 -1.67", "Mo 1.69 2.83 -0.02", "Se 3.30 1.85 1.64", "Se 3.29 1.95 -1.73", "Se 1.67 4.68 1.64", "Se 1.63 4.73 -1.67", "Mo -1.67 -2.89 -0.21", "Se 0.00 -3.60 1.54", "Se 0.00 -3.84 -1.81", "Mo 1.67 -2.88 -0.21", "Se 3.24 -3.75 1.56", "Se -3.24 -3.75 1.56", "Se -4.93 -0.96 1.61", "Se -4.98 -0.91 -1.74", "Mo -3.38 0.04 -0.09", "Se -1.49 -0.77 -1.32"], "landing_from_above": ["Mg 0.00 -0.57 0.52", "Mo 3.34 -0.05 -0.13", "Se 4.91 -0.99 1.60", "Se -3.29 1.79 1.61", "Se -3.22 1.96 -1.68", "Se 1.56 -0.80 -1.60", "Mo -1.64 2.88 0.05", "Se 0.00 1.72 1.54", "Se -1.68 4.74 1.68", "Se -1.61 4.73 -1.66", "Mo 1.64 2.88 0.05", "Se 3.29 1.79 1.61", "Se 3.22 1.96 -1.68", "Se 1.68 4.74 1.68", "Se 1.61 4.73 -1.66", "Mo -1.66 -2.86 -0.18", "Se 0.00 -3.62 1.56", "Se 0.00 -3.83 -1.80", "Mo 1.66 -2.86 -0.18", "Se 3.25 -3.74 1.56", "Se -3.25 -3.74 1.56", "Se -4.91 -0.99 1.60", "Se -4.99 -0.93 -1.75", "Mo -3.35 -0.05 -0.13", "Se -1.56 -0.80 -1.60"], "landing_from_below": ["Mg 0.00 0.69 -0.95", "Mo 3.36 -0.02 -0.18", "Se 4.89 -0.97 1.58", "Se -3.28 1.79 1.60", "Se -3.21 1.98 -1.70", "Se 1.72 -0.95 -1.77", "Mo -1.62 2.91 0.04", "Se 0.00 1.58 1.45", "Se -1.66 4.74 1.72", "Se -1.60 4.76 -1.64", "Mo 1.62 2.91 0.04", "Se 3.28 1.79 1.60", "Se 3.21 1.98 -1.70", "Se 1.66 4.74 1.72", "Se 1.60 4.76 -1.64", "Mo -1.72 -2.89 -0.26", "Se 0.00 -3.56 1.47", "Se 0.00 -3.86 -1.84", "Mo 1.72 -2.89 -0.26", "Se 3.25 -3.73 1.55", "Se -3.25 -3.73 1.55", "Se -4.89 -0.97 1.58", "Se -5.03 -0.93 -1.77", "Mo -3.36 -0.02 -0.18", "Se -1.72 -0.95 -1.77"], "top_of_the_path": ["Mg 0.00 0.19 -0.26", "Mo 3.38 -0.03 -0.16", "Se 4.91 -0.98 1.59", "Se -3.30 1.79 1.61", "Se -3.21 1.97 -1.68", "Se 1.70 -0.90 -1.73", "Mo -1.62 2.89 0.07", "Se 0.00 1.73 1.65", "Se -1.67 4.75 1.72", "Se -1.59 4.73 -1.63", "Mo 1.62 2.89 0.07", "Se 3.30 1.79 1.61", "Se 3.21 1.97 -1.68", "Se 1.67 4.75 1.72", "Se 1.59 4.73 -1.63", "Mo -1.71 -2.88 -0.26", "Se 0.00 -3.56 1.47", "Se 0.00 -3.84 -1.85", "Mo 1.71 -2.88 -0.26", "Se 3.25 -3.73 1.54", "Se -3.25 -3.73 1.54", "Se -4.91 -0.98 1.59", "Se -5.03 -0.93 -1.77", "Mo -3.38 -0.03 -0.16", "Se -1.70 -0.90 -1.73"]}, "run_times": ["relaxation with r²SCAN+rVV10 in our DFT code (3 atoms): 7 s on 8 vCPUs (AMD EPYC).", "starting structures, relaxed by the learned potential PET-MAD-S 1.6 (77 atoms): 65 s on 4 vCPUs (AMD EPYC).", "r²SCAN+rVV10 relaxations in our DFT code, with searches for lower electronic states, 31 runs (77 to 78 atoms): 201 to 3,299 s each on 16 vCPUs (AMD EPYC, Intel Xeon).", "a search for resting places and paths, by the learned potential PET-MAD-S 1.6 (78 atoms): 269 s on 8 vCPUs (AMD EPYC).", "r²SCAN+rVV10 climbing elastic band in our DFT code, with a search for lower electronic states at its top (78 atoms): 2,791 s on 16 vCPUs (Intel Xeon).", "single points in our DFT code, with searches for lower electronic states, by r²SCAN+rVV10, rev-vdW-DF2, RPBE, 5 runs (1 to 78 atoms): 26 to 5,613 s each on 16 vCPUs (AMD EPYC, Intel Xeon).", "HSE06+rVV10 single point in our DFT code, started from r²SCAN+rVV10's, with searches for lower electronic states, 4 runs (1 to 78 atoms): 22 to 163 s each on one H100.", "single points in our DFT code, with searches for lower electronic states, by r²SCAN+rVV10 (77 atoms): 299 s on 16 vCPUs (AMD EPYC).", "HSE06+rVV10 single point in our DFT code, started from r²SCAN+rVV10's, with searches for lower electronic states (77 atoms): 182 s on one H200.", "r²SCAN+rVV10 relaxation of the solid metal in our DFT code (2 atoms): 8 s on 8 vCPUs (AMD EPYC)."]}